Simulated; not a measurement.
{"formula": "Nb5Mo4Zn", "space_group": "P4/mmm", "property": "plasma frequency and Fermi velocity", "method": {"name": "r²SCAN", "program": "The DFT code and BoltzTraP2 26.3.1", "known_error": "In our tests on 28 metals, its plasma frequencies missed the measured ones by 13% in the median and were mostly too high, most of all in the magnets Fe and FeSn, at 1.7 and 2.6 times the measured."}, "notes": ["BoltzTraP2 interpolated the bands from 308 irreducible k-points. The sums over the Fermi surface are at 300 K, without spin–orbit coupling. The plasma frequency is Drude's, unscreened. All electrons are taken to have one mean free path λ, which isn't calculated. Correlations that make electrons heavier are left out."], "values": {"plasma_frequency_eV": 4.97, "rms_fermi_velocity_1e5_m_per_s": 5.43, "resistivity_times_mean_free_path_1e-16_ohm_m2": 11.9, "lowest_plasma_frequency_eV": 3.25, "highest_plasma_frequency_eV": 5.63, "resistivity_times_mean_free_path_along_best_axis_1e-16_ohm_m2": 9.4, "resistivity_times_mean_free_path_along_worst_axis_1e-16_ohm_m2": 25.6}, "structure": {"cell": {"a": 3.248, "c": 15.694}, "sites": [["Nb", "1a", 0, 0, 0], ["Nb", "2g", 0, 0, 0.2037], ["Nb", "2g", 0, 0, 0.4026], ["Mo", "2h", 0.5, 0.5, 0.1018], ["Mo", "2h", 0.5, 0.5, 0.3067], ["Zn", "1d", 0.5, 0.5, 0.5]], "relaxed_in": "r²SCAN", "starting_structure": "a calculated one from the Alexandria database"}, "ground_state": {"method": "r²SCAN", "program": "dft", "energy_above_hull_meV_per_atom": 35, "magnetic_order": "none"}, "notes_on_the_results": {"notes": ["The plasma frequency is 5.63 eV in the ab plane and 3.25 along c, with a root mean square of 4.97. On their own k-mesh, these sums have 0.53 states per eV and atom at the Fermi level.", "The resistivity times λ is 9.40 × 10⁻¹⁶ Ω m² in the ab plane and 25.6 along c, with a harmonic mean of 11.9."]}, "run_times": {"this_property": ["r²SCAN single point with band energies (10 atoms, 288 k-points, bands at 57 k-points): 17 s on 4 vCPUs (AMD EPYC).", "r²SCAN single point with band energies, 4 runs (10 atoms, 288 k-points): from 10 s (bands at 128 k-points) to 18 s (bands at 320 k-points) on 16 vCPUs (AMD EPYC), summing to 59 s.", "BoltzTraP2, band interpolation and Boltzmann transport, 3 runs (10 atoms, 14 bands): from 5 s (57 irreducible k-points) to 8 s (308 irreducible k-points) on 4 vCPUs (AMD EPYC), summing to 20 s.", "Together these used 18 vCPU-minutes."]}}